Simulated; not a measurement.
{"formula": "C16H9ClO4", "space_group": "P-1", "property": "refractive index and optical absorption", "method": {"name": "r²SCAN+rVV10 by independent particles, moved to HSE06's gap, without excitons, local fields, phonons or spin–orbit coupling", "program": "dft", "known_error": "In our tests on three crystals of molecules or rare-gas atoms the refractive index was 6 to 9% too high, partly because their relaxed cells are denser than the measured ones."}, "notes": ["Local fields, which are strong in a molecule or a molecular ion, would lower the index most along its bonds, and can halve the birefringence, though they hardly changed a carbonate's.", "The onsets rest on HSE06's gap, which is too narrow in such crystals, and leave out excitons, which lower a real edge and so take back much of that error, or reverse it. In our two tests, that gap lay 0.3 and 0.4 eV above the measured edge of absorption.", "The remaining notes are on the crystal's structure and ground state.", "In a crystal of molecules, the gap in r²SCAN+rVV10 was typically 35 to 45% narrower than by G₀W₀ in our tests."], "values": {"refractive_index_at_long_wavelengths": 1.88, "electronic_permittivity": 3.52, "refractive_index_at_589_nm": 1.96, "refractive_index_at_589_nm_by_polarisation": {"at 51° from b": 1.69, "at 25° from a": 1.87, "at 34° from c": 2.27}, "birefringence_at_long_wavelengths": 0.474, "birefringence_at_589_nm": 0.577, "abbe_number": 14, "onset_of_direct_absorption_at_1_per_μm_eV": 3.75, "onset_above_band_gap_eV": 0.05, "onset_of_direct_absorption_at_10_per_μm_eV": 3.88, "direct_absorption_at_589_nm_per_μm": 0, "efficiency_of_an_ideal_solar_cell_0.5_μm_thick_by_direct_absorption_percent": 0.4}, "structure": {"cell": {"a": 6.632, "b": 6.973, "c": 13.939, "alpha": 92.87, "beta": 93.61, "gamma": 108.43}, "sites": [["C", "2i", 0.0733, 0.1365, 0.3711], ["C", "2i", 0.0837, 0.2279, 0.4659], ["C", "2i", 0.0817, 0.4078, 0.6493], ["C", "2i", 0.1062, 0.7638, 0.4982], ["C", "2i", 0.1094, 0.6772, 0.4068], ["C", "2i", 0.1161, 0.9334, 0.6819], ["C", "2i", 0.1978, 0.9691, 0.8511], ["C", "2i", 0.2025, 0.3078, 0.921], ["C", "2i", 0.2299, 0.1195, 0.9334], ["C", "2i", 0.2278, 0.4457, -0.0009], ["C", "2i", 0.2743, 0.31, 0.525], ["C", "2i", 0.2734, 0.4013, 0.6153], ["C", "2i", 0.285, 0.0719, 0.0255], ["C", "2i", 0.2799, 0.3939, 0.0901], ["C", "2i", 0.3108, 0.2089, 0.1046], ["C", "2i", 0.3134, 0.9242, 0.6454], ["H", "2i", 0.0817, 0.4817, 0.7196], ["H", "2i", 0.1624, 0.3472, 0.85], ["H", "2i", 0.2161, 0.1194, 0.3428], ["H", "2i", 0.2094, 0.592, 0.9885], ["H", "2i", 0.2601, 0.6766, 0.3813], ["H", "2i", 0.3071, 0.9266, 0.0353], ["H", "2i", 0.357, 0.1729, 0.1756], ["H", "2i", 0.4209, 0.3011, 0.4978], ["H", "2i", 0.421, 0.4675, 0.6603], ["O", "2i", 0.1332, 0.0411, 0.7687], ["O", "2i", 0.2173, 0.803, 0.8526], ["O", "2i", 0.2963, 0.8408, 0.5527], ["O", "2i", 0.4889, 0.9856, 0.6885], ["Cl", "2i", 0.3114, 0.5703, 0.1867]], "relaxed_in": "r²SCAN+rVV10", "starting_structure": "a measured one from the Crystallography Open Database"}, "ground_state": {"method": "r²SCAN+rVV10", "program": "dft", "energy_above_hull_meV_per_atom": 265, "magnetic_order": "none"}, "notes_on_the_results": {"notes": ["Every transition is moved up by 0.73 eV, which makes the least direct gap 3.71 eV, as in HSE06. That is also its band gap, to within 0.02 eV.", "The transition across r²SCAN+rVV10's least direct gap, at Γ, is forbidden or nearly so: its Kane energy 2|p|²/m is under 0.01 eV. The first transition at that point whose mean Kane energy is 1 eV or more lies 0.23 eV higher.", "Some polarisation reaches 1 per μm at 3.73 eV, and at 4.24 eV all of them do, a spread of 0.50 eV. The first polarisation lies at 43° from c and the last at 49° from c, 89° apart.", "Up to 11 eV, the mean ε₂, smoothed by 0.1 eV, has 5 peaks, of which the lowest in energy and the most prominent are 6.3 at 4.0 eV, 3.6 at 4.7 eV, 4.8 at 6.0 eV and 2.1 at 10.2 eV.", "The remaining notes are on the crystal's structure and ground state.", "Its volume ends 7% smaller than in the measured structure from which it began. The calculation leaves out thermal and zero-point expansion."]}, "run_times": {"this_property": ["HSE06 single point with band energies (60 atoms, 18 k-points, bands at 6 k-points): 64 s on 32 vCPUs (Intel Xeon).", "r²SCAN+rVV10 single point with independent-particle optics (60 atoms, 32 k-points, 16-point k-mesh for the optics, 250 bands, k·p interpolation between the k-points): 39 s on 16 vCPUs (AMD EPYC).", "r²SCAN+rVV10 single point with independent-particle optics (60 atoms, 32 k-points, 1 k-point for the optics, 85 empty bands): 56 s on 16 vCPUs (Intel Xeon).", "Together these used 59 vCPU-minutes."]}}